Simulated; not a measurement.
{"formula": "TiGeTe6", "space_group": "C2/m", "property": "point defect", "of": {"defect": "I on Te's site", "site": ["Te", "4i", 0.3456, 0, 0.9812]}, "method": {"name": "DD-RSH-CAM supercell at one k-point, with the atoms held where r²SCAN+rVV10 left them after a search in PBEsol, and corrected for its size", "program": "VASP 6.6.1, with our DFT code for the band gap and the permittivities, and pydefect 0.10.1 for the correction", "known_error": "Seventeen donors' levels were 0.19 eV from measured ones on average, but the six deeper than 0.1 eV were 0.4 off and the worst 1.7."}, "notes": ["Only the nearest neighbours are listed, so longer bonds may be left out.", "A shallow level's depth isn't the hybrid's own, since the model takes its mass and permittivity from the study in r²SCAN."], "caution": "Some of these results are doubtful; see the notes after them.", "values": {"host_band_gap_eV": 0.52, "stable_charges": [1, 0], "transition_levels": [{"charges": "+1/0", "above_valence_band_eV": 0.52, "below_conduction_band_eV": 0.0, "kind": "shallow donor"}]}, "structure": {"cell": {"a": 14.289, "b": 3.916, "c": 17.631, "beta": 104.96}, "sites": [["Ti", "4i", 0.2357, 0, 0.2598], ["Ge", "4i", 0.2203, 0, 0.4066], ["Te", "4i", 0.0893, 0, 0.1163], ["Te", "4i", 0.1281, 0, 0.6545], ["Te", "4i", 0.1831, 0, 0.8202], ["Te", "4i", 0.3456, 0, 0.9812], ["Te", "4i", 0.3746, 0, 0.5361], ["Te", "4i", 0.4149, 0, 0.7459]], "relaxed_in": "r²SCAN+rVV10", "starting_structure": "a calculated one from the Materials Project"}, "ground_state": {"method": "r²SCAN+rVV10", "program": "our DFT code", "energy_above_hull_meV_per_atom": 0, "magnetic_order": "none"}, "notes_on_the_results": {"notes": ["Those differ slightly, which adds to the error of any difference between the runs, and can by itself fail a check.", "Charges from +1 to −1 were calculated, in a supercell of 80 atoms whose images lie 12.1 Å apart. There, at one mean-value k-point, away from Γ, VASP relaxed 13 defect structures with PBEsol, and then, with r²SCAN+rVV10, the best at each charge that the defect held. A relaxation stops, often at its first step in the second functional, once it is predicted to gain under 4 meV more in the first or 8 meV in the second, and that gain is counted. One that runs out of steps may have up to 50 meV left. The size correction (after Kumagai and Oba) uses a static permittivity of 9 to 66 by axis, from our DFT code's perturbation theory with r²SCAN. That functional gives this crystal a direct gap of only 0.53 eV, so the permittivity is a rough one, from a coarse k-mesh that avoids the points of high symmetry. Of three sites it is on the one that is lowest at a charge of +1, by 0.26 and 0.76 eV in PBEsol. Its other charges were started only there, and on another site its levels may differ. Of the six sites that Te has, only three were calculated.", "VASP then ran DD-RSH-CAM on four of the defect's structures and on the perfect cell, with the atoms held. Those are the states that were stable in r²SCAN or might become so, and the hybrid hasn't tested any other charge. The valence-band top is the perfect cell's highest level, moved by r²SCAN's step from its k-point to the true top, and the gap of 0.5 eV is DD-RSH-CAM's by our DFT code. These values leave out spin–orbit coupling, which narrows the ground state's gap by 0.05 eV. DD-RSH-CAM's share of exact exchange falls from 100% at short range to 4% at long range, which is the inverse of the crystal's electronic permittivity, and is half way between at 0.4 Å. Where a band edge is made of d levels whose shell isn't full, DD-RSH-CAM's gap can be far too wide: by 1 to 3 eV in the monoxides from MnO to NiO (Liu et al., 2020, J. Phys.: Condens. Matter 32, 015502). In our tests it is 0.7 eV too wide in TiO₂, whose shell is empty, and in LiCoO₂, whose cobalt has no moment, it is 6.5 eV where HSE06 gives 4.2.", "As the Fermi level rises through the gap, the defect's charge goes from +1 to 0. (+1/0) is shallow: no deeper state of its electron was found, and a hydrogen-like model with a calculated band mass of 0.27 free-electron masses binds it by under 0.01 eV. No negative state was found to be stable in the gap (though the crossing (+1/−1) lies only 0.06 eV inside the conduction band).", "Counting from the valence-band top, the study from r²SCAN+rVV10's energies, in HSE06's gap of 0.6 eV, has (+1/0) shallow, under 0.01 eV from the conduction-band bottom by a hydrogen-like model; (0/−1) at 0.56 eV. That puts (0/−1) 0.00 eV below HSE06's conduction-band bottom.", "At a charge of +1, it has 5 Te at 3.19 to 3.70 Å, where Te had 5 Te at 2.91 to 3.56 Å.", "The remaining notes are on the crystal's structure and ground state.", "In r²SCAN+rVV10, a gap as narrow as this crystal's is often half the real one, or less."]}, "run_times": {"this_property": ["Our DFT code, r²SCAN DFPT permittivity and Born charges with their ground state (16 atoms, 90 k-points, 240-point k-mesh for the density and further k-points of its own for the field's response): 4.0 min on 16 vCPUs (AMD EPYC).", "Our DFT code, RPA@r²SCAN dielectric matrix at one q-point with its ground state (16 atoms, 3 k-points, 1,988 empty bands, 150 eV screening cutoff): 93 s on 16 vCPUs (AMD EPYC).", "Our DFT code, DD-RSH-CAM single point, 2 runs (16 atoms, 40 k-points): 2.5 to 4.7 min each on 32 vCPUs (AMD EPYC).", "Our DFT code, DD-RSH-CAM's screened stand-in single point with band energies (16 atoms, 40 k-points, bands at 9 k-points): 3.9 min on 32 vCPUs (AMD EPYC).", "Our DFT code, r²SCAN single point (16 atoms, 24 k-points): 12 s on 4 vCPUs (AMD EPYC).", "Our DFT code, r²SCAN single point (16 atoms, 90 k-points): 7 s on 16 vCPUs (AMD EPYC).", "Our DFT code, r²SCAN single point with band energies, 4 runs (16 atoms, 60 k-points): from 11 s (bands at 11 k-points) to 37 s (bands at 88 k-points) on 16 vCPUs (AMD EPYC), summing to 91 s.", "Our DFT code, HSE06 single point with band energies (16 atoms, 40 k-points, bands at 9 k-points): 6.9 min on 32 vCPUs (AMD EPYC).", "Our DFT code, HSE06 single point (16 atoms, 40 k-points): 4.3 min on 32 vCPUs (AMD EPYC).", "Our DFT code, r²SCAN single point with band energies (16 atoms, 48 k-points, bands at 4 k-points): 25 s on 4 vCPUs (AMD EPYC).", "Our DFT code, r²SCAN DFPT permittivity and Born charges with their ground state (16 atoms, 24 k-points): 7.0 min on 16 vCPUs (AMD EPYC).", "Our DFT code, r²SCAN DFPT Γ-point phonons with their ground state (16 atoms, 24 k-points): 36 min on 16 vCPUs (AMD EPYC).", "pydefect, finite-size charge corrections, 14 runs: 2 to 4 s each on 4 vCPUs (AMD EPYC), summing to 38 s.", "Its runs, timed or not, include those on the perfect crystal, and the semilocal search for the defect's structures."]}}